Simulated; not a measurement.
{"formula": "Fe2NiB2", "space_group": "P4/mbm", "property": "relaxed structure and formation energy", "method": {"name": "r²SCAN", "program": "dft", "known_error": "On magnetic metals in our tests, it missed measured formation enthalpies by 0.08 eV per atom and volumes by 2% on average. Its competing phases and elements may have used any of our builds. Put on one zero, their energies agreed within 0.13 meV per atom in nine of ten, but about one magnetic run in fifty ended in another state."}, "notes": ["A learned potential took the relaxation's first steps, and DFT finished it. No distortion of lower symmetry was looked for, except any that an order of spins or orbitals brings, so the crystal may be unstable against one.", "The hull is built from a list of measured and predicted phases of these elements, in the same method. Most of those were relaxed by a learned potential and then loosely by DFT, which in a few left the potential's cell as it was.", "In our tests the cohesive energies of 22 transition metals missed by 0.4 eV per atom on average, and a compound carries its elements' errors in proportion.", "The states at the Fermi level are averaged over about 0.1 eV.", "Our list of phases has no other structure of this formula, so none was compared.", "r²SCAN puts the magnetic metals Cr, Fe and Co too low in energy beside many of their compounds, so one that has been made can seem unstable, most of all where that element is among its competing phases. In our tests, the formation energies of CoSb, Co₂P, Zr₂Co, HfCo₂, FeGe, FeSi and Cr₃Si lay about 0.1 to 0.2 eV per atom above measured ones, but those of Pt's alloys with Cr or Fe (CrPt₃, FePt, FePt₃ and Fe₃Pt) lay about as far below.", "r²SCAN can give a metal moments that are too large, or that the real one lacks, and can choose the wrong order."], "values": {"formation_energy_eV_per_atom": -0.227, "energy_above_hull_meV_per_atom": 40, "cohesive_energy_eV_per_atom": 5.5, "band_gap_eV": 0.0, "states_at_fermi_level_per_eV_per_atom": 0.45, "unenhanced_sommerfeld_coefficient_mJ_per_K2_per_mol_of_atoms": 1.05, "density_g_per_cm3": 7.41, "volume_Å3_per_atom": 8.6, "magnetic_order": "ferromagnetic", "kind_of_order_is_decided_in_this_method": true, "net_moment_μB_per_formula_unit": 4.94, "dimensions_of_bonding": 3, "is_polar": false, "nearest_neighbours_Å": {"B–B": 1.79, "Ni–B": 2.15, "Fe–B": 2.17}, "neighbours": {"Fe": "6 B (2 at 2.17 and 4 at 2.18 Å), 4 Ni at 2.48 Å and 5 Fe (1 at 2.64 and 4 at 2.81 Å)", "Ni": "4 B at 2.15 Å and 8 Fe at 2.48 Å", "B": "1 B at 1.79 Å, 2 Ni at 2.15 Å and 6 Fe (2 at 2.17 and 4 at 2.18 Å)"}, "shortest_distances_of_other_pairs_Å": {"Ni–Ni": 2.97}, "lowest_mixture_of_other_formulas": [{"formula": "Fe3B2", "space_group": "P4/mbm", "share_of_atoms": 0.5, "formation_energy_eV_per_atom": -0.254, "structure_is_from": "OQMD"}, {"formula": "Ni2B", "space_group": "I4/mcm", "share_of_atoms": 0.3, "formation_energy_eV_per_atom": -0.288, "structure_is_from": "the Materials Project"}, {"formula": "FeB", "space_group": "Cmcm", "share_of_atoms": 0.2, "formation_energy_eV_per_atom": -0.265, "structure_is_from": "the Materials Project"}], "energy_above_that_mixture_meV_per_atom": 40}, "structure": {"cell": {"a": 5.38, "c": 2.972}, "sites": [["Fe", "4g", 0.1738, 0.6738, 0], ["Ni", "2b", 0, 0, 0.5], ["B", "4h", 0.3824, 0.8824, 0.5]], "relaxed_in": "r²SCAN", "before_relaxation": {"source": "a calculated one from the Alexandria database", "space_group": "P4/mbm", "cell": {"a": 5.372, "c": 2.981}, "sites": [["Fe", "4g", 0.1712, 0.6712, 0], ["Ni", "2b", 0, 0, 0.5], ["B", "4h", 0.3815, 0.8815, 0.5]]}}, "notes_on_the_results": {"notes": ["The formation energy is relative to ferromagnetic bcc Fe, ferromagnetic fcc Ni and α-rhombohedral B."]}, "run_times": {"relaxation_and_ground_state": ["The learned potential PET-OMat, first guess at the structure, which DFT may not use (10 atoms): 15 s on 4 vCPUs (AMD EPYC).", "r²SCAN single point, 13 runs (10 atoms): from 7 s (108 k-points, spin-polarised) to 28 s (448 k-points, spin-polarised, light settings) on 4 vCPUs, summing to 3.4 min.", "r²SCAN single point, 14 runs (spin-polarised): from 8 s (20 atoms, 256 k-points, light settings) to 36 s (40 atoms, 294 k-points) on 16 vCPUs, summing to 3.5 min.", "r²SCAN relaxation, 5 runs (spin-polarised): from 14 s (10 atoms, 448 k-points, 6 steps) to 52 s (40 atoms, 128 k-points, 5 steps) on 16 vCPUs, summing to 2.5 min.", "r²SCAN single point with band energies (10 atoms, 1,176 k-points, bands at 248 k-points, spin-polarised): 13 s on 16 vCPUs (AMD EPYC).", "Together these used 1.9 vCPU-hours."]}}